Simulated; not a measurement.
{"formula": "Mg14CuSb", "space_group": "P-6m2", "property": "plasma frequency and Fermi velocity", "method": {"name": "r²SCAN", "program": "The DFT code and BoltzTraP2 26.3.1", "known_error": "In our tests on 28 metals, its plasma frequencies missed the measured ones by 13% in the median and were mostly too high, most of all in the magnets Fe and FeSn, at 1.7 and 2.6 times the measured."}, "notes": ["BoltzTraP2 interpolated the bands from 2366 irreducible k-points. The sums over the Fermi surface are at 300 K, without spin–orbit coupling. The plasma frequency is Drude's, unscreened. All electrons are taken to have one mean free path λ, which isn't calculated. Correlations that make electrons heavier are left out."], "caution": "The crystal's structure or ground state is in some doubt; see the notes after the results.", "values": {"plasma_frequency_eV": 4.44, "rms_fermi_velocity_1e5_m_per_s": 6.64, "resistivity_times_mean_free_path_1e-16_ohm_m2": 17.5, "lowest_plasma_frequency_eV": 4.15, "highest_plasma_frequency_eV": 4.97, "resistivity_times_mean_free_path_along_best_axis_1e-16_ohm_m2": 14.8, "resistivity_times_mean_free_path_along_worst_axis_1e-16_ohm_m2": 19.2}, "structure": {"cell": {"a": 6.266, "c": 10.147}, "sites": [["Mg", "2g", 0, 0, 0.2515], ["Mg", "3j", 0.8352, 0.1648, 0], ["Mg", "3k", 0.8329, 0.1671, 0.5], ["Mg", "6n", 0.4979, 0.5021, 0.2391], ["Cu", "1c", "1/3", "2/3", 0], ["Sb", "1d", "1/3", "2/3", 0.5]], "relaxed_in": "r²SCAN", "starting_structure": "a calculated one from the Alexandria database"}, "ground_state": {"method": "r²SCAN", "program": "dft", "energy_above_hull_meV_per_atom": 91, "magnetic_order": "none"}, "notes_on_the_results": {"notes": ["The plasma frequency is 4.15 eV in the ab plane and 4.97 along c, with a root mean square of 4.44. On their own k-mesh, these sums have 0.37 states per eV and atom at the Fermi level.", "The resistivity times λ is 19.2 × 10⁻¹⁶ Ω m² in the ab plane and 14.8 along c, with a harmonic mean of 17.5.", "The remaining notes are on the crystal's structure and ground state.", "Learned potentials relaxed some other structures of this formula and put them higher, and DFT didn't calculate them, so one may still be lower."]}, "run_times": {"this_property": ["r²SCAN single point with band energies, 12 runs (16 atoms, 196 k-points): from 15 s (bands at 30 k-points) to 3.0 min (bands at 1,183 k-points) on 16 vCPUs, summing to 16 min.", "BoltzTraP2, band interpolation and Boltzmann transport, 6 runs (16 atoms): from 5 s (9 bands, 30 irreducible k-points) to 58 s (10 bands, 2,366 irreducible k-points) on 4 vCPUs (AMD EPYC), summing to 95 s.", "Together these used 4.3 vCPU-hours."]}}